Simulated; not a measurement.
{"formula": "LaYPd", "space_group": "P2_1/c", "property": "orbital make-up of the electronic states", "method": {"name": "r²SCAN, with Löwdin's projections of the states", "program": "our DFT code", "known_error": "In our tests on 61 crystals, our DFT code and VASP agreed within 0.05 eV on a centre and 1 point on a share nine times in ten, but another choice of orbitals often changes a share by 10 to 60% of itself, and typically moves a centre by 0.1 eV, or by 0.3 for an early metal's d and 0.7 for a metal's p."}, "notes": ["Our DFT code projects the states on free atoms' orbitals, made orthogonal by Löwdin's method, and our own script averages over energy, so counts and shares are approximate.", "A shell's centre is the mean energy of the middle 80% of its filled states, over all its element's atoms, and its marks are the means around their 10% and 90% points. Its count includes its share of the bonds, so a formally empty shell has one too.", "Energies are from the Fermi level, and states are counted down to −12 eV, or −17 for La 5d and Y 4d. A shell may have gaps between its marks, so its centre is a mean and needn't be a level. Weight in a distant band can pull a mark far out, and the centre too.", "Densities of states are of both spins, and are converged to about 5%, except beside narrow peaks and in dips. Those at the Fermi level are averaged over about 0.1 eV, so beside a steep edge they take in its tail.", "The rest of the states lies in shells that aren't named, such as most elements' outer s, or in no orbital, as between the atoms. Most metals' empty p shells aren't projected on, so their neighbours' counts and shares take in part of that weight.", "The d shells of La and Y are wide enough to take in part of the neighbours' states, so their weight in the filled states and at the Fermi level can be too high.", "The f shell of La is empty in the free atom, so its count is mixed in from other states, and its weight in the filled states and at the Fermi level depends much on the projection."], "structure": {"cell": {"a": 7.382, "b": 6.556, "c": 7.431, "beta": 107.71}, "sites": [["La", "4e", 0.1327, 0.1337, 0.3586], ["Y", "4e", 0.4254, 0.6666, 0.3016], ["Pd", "4e", 0.1846, 0.5846, 0.521]], "relaxed_in": "r²SCAN", "starting_structure": "a calculated one from the Alexandria database"}, "values": {"filled_shells": {"La 5d": {"electrons_per_atom": 2.2, "centre_eV": -1.53, "lower_mark_eV": -3.9, "upper_mark_eV": -0.2}, "La 4f": {"electrons_per_atom": 0.1, "centre_eV": -1.69, "lower_mark_eV": -3.9, "upper_mark_eV": -0.1}, "Y 4d": {"electrons_per_atom": 1.9, "centre_eV": -1.44, "lower_mark_eV": -3.7, "upper_mark_eV": -0.2}, "Pd 4d": {"electrons_per_atom": 9.2, "centre_eV": -3.59, "lower_mark_eV": -4.2, "upper_mark_eV": -2.9}}, "states_at_the_fermi_level_per_eV_per_atom": 0.94, "mean_states_per_eV_per_atom_in_ranges_from_the_fermi_level": {"−1.5 to 0 eV": 0.76, "−0.3 to 0 eV": 0.96, "0 to 0.3 eV": 1.07, "0 to 1.5 eV": 1.38}, "shares_at_the_fermi_level_percent": {"La 5d": 42, "Y 4d": 33, "Pd 4d": 4, "La 4f": 4, "the rest": 17}, "states_at_the_fermi_level_per_eV_per_atom_of_its_element": {"La 5d": 1.19, "La 4f": 0.11, "Y 4d": 0.93, "Pd 4d": 0.12}}, "ground_state": {"method": "r²SCAN", "program": "our DFT code", "energy_above_hull_meV_per_atom": 44, "magnetic_order": "none"}, "notes_on_the_results": {"notes": ["Within 1.5 eV of the Fermi level the density of states, per eV and atom and averaged over about 0.1 eV, is highest (1.75) at +1.05 eV. Within 1.5 eV of the Fermi level it is lowest (0.50) at −0.80 eV."]}, "run_times": {"this_property": ["Our DFT code, r²SCAN single point with density of states (12 atoms, 150 k-points, 10×10×10 k-mesh for the density of states): 72 s on 16 vCPUs (AMD EPYC)."]}}